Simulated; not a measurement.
{"formula": "Fe4Co3", "space_group": "R-3m", "property": "relaxed structure and formation energy", "method": {"name": "r²SCAN", "program": "dft", "known_error": "On magnetic metals in our tests, it missed measured formation enthalpies by 0.08 eV per atom and volumes by 2% on average. Its competing phases and elements may have used one too. Put on one zero, their energies agreed within 0.13 meV per atom in nine of ten, but about one magnetic run in fifty ended in another state."}, "notes": ["A learned potential took the relaxation's first steps, and DFT finished it. No distortion of lower symmetry was looked for, except any that an order of spins or orbitals brings, so the crystal may be unstable against one.", "The hull is built from a list of measured and predicted phases of these elements, in the same method. Most of those were relaxed by a learned potential and then loosely by DFT, which in a few left the potential's cell as it was.", "In our tests the cohesive energies of 22 transition metals missed by 0.4 eV per atom on average, and a compound carries its elements' errors in proportion.", "The states at the Fermi level are averaged over about 0.1 eV.", "A label such as Fe1 counts that element's sites, in the structure's order.", "The formation energy is relative to ferromagnetic bcc Fe and ferromagnetic fcc Co (lower in r²SCAN than its usual form).", "r²SCAN puts the magnetic metals Cr, Fe and Co too low in energy beside many of their compounds, so one that has been made can seem unstable, most of all where that element is among its competing phases. In our tests, the formation energies of CoSb, Co₂P, Zr₂Co, HfCo₂, FeGe, FeSi and Cr₃Si lay about 0.1 to 0.2 eV per atom above measured ones, but those of Pt's alloys with Cr or Fe (CrPt₃, FePt, FePt₃ and Fe₃Pt) lay about as far below.", "r²SCAN can give a metal moments that are too large, or that the real one lacks, and can choose the wrong order."], "values": {"formation_energy_eV_per_atom": -0.112, "energy_above_hull_meV_per_atom": 89, "cohesive_energy_eV_per_atom": 4.8, "band_gap_eV": 0.0, "states_at_fermi_level_per_eV_per_atom": 0.47, "unenhanced_sommerfeld_coefficient_mJ_per_K2_per_mol_of_atoms": 1.11, "density_g_per_cm3": 8.33, "volume_Å3_per_atom": 11.39, "magnetic_order": "ferromagnetic", "kind_of_order_is_decided_in_this_method": true, "net_moment_μB_per_formula_unit": 16.6, "dimensions_of_bonding": 3, "is_polar": false, "nearest_neighbours_Å": {"Fe–Co": 2.43}, "neighbours": {"Fe1": "5 Co (2 at 2.45 and 3 at 2.84 Å) and 9 Fe (3 at 2.45, 3 at 2.46 and 3 at 2.84 Å)", "Fe2": "7 Co (1 at 2.43, 3 at 2.45 and 3 at 2.82 Å) and 7 Fe (3 at 2.46, 1 at 2.49 and 3 at 2.84 Å)", "Co1": "8 Fe (2 at 2.45 and 6 at 2.82 Å) and 6 Co at 2.45 Å", "Co2": "8 Fe (1 at 2.43, 4 at 2.45 and 3 at 2.84 Å) and 6 Co (3 at 2.45 and 3 at 2.83 Å)"}, "lowest_mixture_of_other_formulas": [{"formula": "Fe9Co7", "space_group": "Pm-3m", "share_of_atoms": 0.857, "formation_energy_eV_per_atom": -0.205, "structure_is_from": "the Materials Project"}, {"formula": "Fe5Co3", "space_group": "Im-3m", "share_of_atoms": 0.143, "formation_energy_eV_per_atom": -0.182, "structure_is_from": "the Materials Project"}], "energy_above_that_mixture_meV_per_atom": 89}, "structure": {"cell": {"a": 4.012, "c": 17.155}, "sites": [["Fe", "6c", 0, 0, 0.143], ["Fe", "6c", 0, 0, 0.4275], ["Co", "3a", 0, 0, 0], ["Co", "6c", 0, 0, 0.286]], "relaxed_in": "r²SCAN", "before_relaxation": {"source": "a calculated one from the Alexandria database", "space_group": "R-3m", "cell": {"a": 4.027, "c": 17.145}, "sites": [["Fe", "6c", 0, 0, 0.1428], ["Fe", "6c", 0, 0, 0.4279], ["Co", "3a", 0, 0, 0], ["Co", "6c", 0, 0, 0.2859]]}}, "notes_on_the_results": {"notes": ["Another structure of this formula, one from Alexandria in space group I4/mmm, lies 83 meV per atom below the crystal. That structure has a formation energy of −0.195 eV per atom and 11.5 Å³ per atom, and is listed with 7 atoms in its primitive cell. On its own mesh of k-points, that structure's gap is zero in r²SCAN."]}, "run_times": {"relaxation_and_ground_state": ["The learned potential PET-OMat, first guess at the structure, which DFT may not use (7 atoms): 10 s on 4 vCPUs (AMD EPYC).", "r²SCAN single point, 16 runs (7 atoms): from 8 s (196 k-points, spin-polarised) to 26 s (675 k-points, spin-polarised, light settings) on 4 vCPUs (AMD EPYC), summing to 3.6 min.", "r²SCAN single point, 24 runs (spin-polarised): from 8 s (14 atoms, 392 k-points, light settings) to 39 s (28 atoms, 216 k-points, light settings) on 16 vCPUs (AMD EPYC), summing to 5.8 min.", "r²SCAN relaxation, 4 runs (spin-polarised): from 10 s (7 atoms, 500 k-points, 5 steps) to 42 s (14 atoms, 338 k-points, 7 steps) on 16 vCPUs (AMD EPYC), summing to 92 s.", "r²SCAN single point (7 atoms, 675 k-points, spin-polarised, light settings): 4.0 min on 4 vCPUs (AMD EPYC).", "r²SCAN single point, 3 runs (14 atoms, 392 k-points, spin-polarised, light settings): 2.8 to 3.2 min each on 16 vCPUs (AMD EPYC), summing to 9.0 min.", "r²SCAN single point with band energies (7 atoms, 1,323 k-points, bands at 264 k-points, spin-polarised): 14 s on 16 vCPUs (AMD EPYC).", "Together these used 4.9 vCPU-hours."]}}